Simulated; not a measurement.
{"formula": "Mn3Cr2Sb(PO4)6", "space_group": "P1", "property": "Bader charges", "method": {"name": "r²SCAN+U (U = 1.7 eV on Mn and 1 eV on Cr), with Bader's analysis of the density", "program": "our DFT code", "known_error": "In our tests on over 100 crystals, our DFT code's and VASP's mean charges of an element differed by 0.01 e in the median, and by about 0.3 e at most, in perchlorates, where our DFT code's match a calculation with all the electrons."}, "notes": ["Sites are numbered by element in the order of the structure's list, and are given only where an element's atoms differ by 0.05 e or more.", "A Bader charge is not an oxidation state: in a salt it's usually smaller, and in an alloy it also counts how the atoms share the space.", "Our own script averages the atoms' charges, and gives any maximum of the density on a bond between two like atoms of a non-metal or metalloid to those atoms.", "The values leave out spin–orbit coupling.", "The remaining notes are on the crystal's structure and ground state.", "In our tests on oxides, the gap in r²SCAN with a U missed measured ones by 0.5 eV on average, and was about as often too wide as too narrow.", "r²SCAN+U can choose the wrong magnetic order, or give one to a crystal that really has none.", "With a U, an order of the d orbitals can distort a crystal far more than it really does."], "caution": "The crystal's structure or ground state is in some doubt; see the notes after the results.", "values": {"mean_charges_e": {"Mn": 1.74, "Cr": 2.0, "Sb": 3.22, "P": 3.88, "O": -1.49}, "charges_of_unlike_sites_e": {"Mn1": 1.63, "Mn2": 1.92, "Mn3": 1.68, "O1": -1.54, "O2": -1.51, "O3": -1.47, "O4": -1.49, "O5": -1.42, "O6": -1.54, "O7": -1.42, "O8": -1.54, "O9": -1.48, "O10": -1.42, "O11": -1.43, "O12": -1.53, "O13": -1.47, "O14": -1.43, "O15": -1.5, "O16": -1.53, "O17": -1.51, "O18": -1.46, "O19": -1.49, "O20": -1.54, "O21": -1.55, "O22": -1.5, "O23": -1.48, "O24": -1.5}, "mean_basin_volumes_Å3": {"Mn": 9.1, "Cr": 8.9, "Sb": 8.9, "P": 2.9, "O": 15.0}}, "structure": {"cell": {"a": 8.329, "b": 8.379, "c": 8.421, "alpha": 62.27, "beta": 62.38, "gamma": 62.12}, "sites": [["Mn", "1a", 0, 0, 0], ["Mn", "1a", 0.1939, 0.2046, 0.2077], ["Mn", "1a", 0.685, 0.7129, 0.7108], ["Cr", "1a", 0.335, 0.3492, 0.3511], ["Cr", "1a", 0.8418, 0.8535, 0.8534], ["Sb", "1a", 0.4919, 0.4971, 0.4978], ["P", "1a", 0.086, 0.806, 0.4099], ["P", "1a", 0.2884, 0.6006, 0.9142], ["P", "1a", 0.3953, 0.1016, 0.7969], ["P", "1a", 0.5945, 0.9095, 0.2972], ["P", "1a", 0.7967, 0.4096, 0.1007], ["P", "1a", 0.8944, 0.2982, 0.6123], ["O", "1a", 0.0232, 0.821, 0.2631], ["O", "1a", 0.088, 0.7416, 0.9144], ["O", "1a", 0.0938, 0.2925, 0.4587], ["O", "1a", 0.1634, 0.9616, 0.3562], ["O", "1a", 0.2537, 0.5983, 0.4272], ["O", "1a", 0.2578, 0.0307, 0.8029], ["O", "1a", 0.2691, 0.437, 0.1108], ["O", "1a", 0.3282, 0.188, 0.9457], ["O", "1a", 0.3614, 0.5253, 0.7458], ["O", "1a", 0.4153, 0.2664, 0.5889], ["O", "1a", 0.4286, 0.1069, 0.2841], ["O", "1a", 0.4326, 0.6686, 0.8986], ["O", "1a", 0.5154, 0.747, 0.3541], ["O", "1a", 0.5867, 0.4269, 0.2627], ["O", "1a", 0.6011, 0.9626, 0.7842], ["O", "1a", 0.6611, 0.8778, 0.4485], ["O", "1a", 0.7357, 0.9156, 0.0984], ["O", "1a", 0.7412, 0.3436, 0.5242], ["O", "1a", 0.7759, 0.6129, 0.9598], ["O", "1a", 0.8215, 0.2578, 0.0386], ["O", "1a", 0.8347, 0.4509, 0.6901], ["O", "1a", 0.9049, 0.0957, 0.7503], ["O", "1a", 0.9469, 0.3622, 0.1828], ["O", "1a", 0.9473, 0.7854, 0.6128]], "relaxed_in": "r²SCAN+U (U = 1.7 eV on Mn and 1 eV on Cr)", "starting_structure": "a calculated one from the Materials Project"}, "ground_state": {"method": "r²SCAN+U", "program": "our DFT code", "energy_above_hull_meV_per_atom": 113, "magnetic_order": "antiferromagnetic", "kind_of_order_is_decided_in_this_method": false}, "notes_on_the_results": {"notes": ["The remaining notes are on the crystal's structure and ground state.", "The crystal's relaxation began in space group R3 with 36 atoms in the primitive cell, and didn't keep that symmetry.", "The magnetic order is undecided, since the lowest states are too close to rank with confidence.", "The gap depends on the order: in r²SCAN+U and on the same k-points, another state, with a net moment of 20.0 μB per formula unit, has no gap.", "The ground state's band edges weren't searched for again with spin–orbit coupling, so its gap with that may be too wide."]}, "run_times": {"this_property": ["Our DFT code, r²SCAN+U single point with Bader charges (72 atoms, 105 k-points, spin-polarised): 21 min on 32 vCPUs (Intel Xeon)."]}}